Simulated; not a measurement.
{"series": "CH3NC(CH3)N* → CH3CNCH3* + N*, on the clean faces of conductors", "what_changes": "the face", "about": "These values are gathered from the members' own records, and the series may have further members that aren't given here. A pair of members is compared in the methods that have both. The methods disagree on it if two put it in opposite orders, each by more than any stated margin, and it's otherwise too close to tell if one is within that margin. Signs are counted likewise. A percentage is null where the mean size is within the margin. Agreement between methods doesn't show that they're right.", "quantities": [{"quantity": "the reaction's energy, in eV", "methods_and_checks": ["Plane-wave PAW DFT. rev-vdW-DF2 made the structures and vibrations, from starts that learned potentials proposed, and r²SCAN+rVV10, optB88-vdW and RPBE are single points on those structures. optB88-vdW is close kin to rev-vdW-DF2, so their agreement shows little, and RPBE has no dispersion, so it binds large fragments too weakly. A star marks what is adsorbed. Each fragment is alone in its cell on a clean face, where a film that grows is crowded and rough. Energies are electronic, with no zero-point energy unless they say so. Against 9 binding energies of H, O and small molecules on Ru, Rh and Ir, derived from measurements, the mean absolute error was 0.33 eV (29% of the mean size) in rev-vdW-DF2, 0.49 (43%) in r²SCAN+rVV10, 0.33 (29%) in optB88-vdW and 0.29 (25%) in RPBE. In rev-vdW-DF2, all of them were too strong. RPBE's error is mostly that of NH₃ and two alkanes, which it binds too weakly or not at all. In rev-vdW-DF2, 7 differences between them of over 0.2 eV (0.61 on average) were 25% off, and 100% had the right sign. So rev-vdW-DF2 missed our pass mark (0.2 eV and 25%, with differences under 50% off and 85% right in sign). Trends between faces are barely tested. No measured case had a halogen, a precursor or a large ligand, or was on Mo or a compound."], "members": [{"member": "CsCl-type RuSi(110)", "rev-vdW-DF2": 0.21, "r²SCAN+rVV10": 0.32, "optB88-vdW": 0.2, "RPBE": 0.23}, {"member": "NiSi(010)", "rev-vdW-DF2": -0.44, "r²SCAN+rVV10": -0.55, "optB88-vdW": -0.48, "RPBE": -0.34}, {"member": "ScSi(010)", "rev-vdW-DF2": 0.52, "r²SCAN+rVV10": 0.6, "optB88-vdW": 0.5, "RPBE": 0.79}], "agreement": {"margin": 0.05, "all methods but RPBE": {"on_each_member's_sign": {"agree": 3, "disagree": 0}, "on_each_pair's_order": {"agree": 3, "disagree": 0}}, "all methods": {"on_each_member's_sign": {"agree": 3, "disagree": 0}, "on_each_pair's_order": {"agree": 3, "disagree": 0}}, "r²SCAN+rVV10 against rev-vdW-DF2": {"on_each_member's_sign": {"agree": 3, "disagree": 0}, "on_each_pair's_order": {"agree": 3, "disagree": 0}, "mean_difference": 0.0267, "mean_absolute_difference_as_percent_of_the_mean_size": 25.6, "mean_absolute_difference_in_changes_between_members_as_percent_of_their_mean_size": 22.9}, "optB88-vdW against rev-vdW-DF2": {"on_each_member's_sign": {"agree": 3, "disagree": 0}, "on_each_pair's_order": {"agree": 3, "disagree": 0}, "mean_difference": -0.0233, "mean_absolute_difference_as_percent_of_the_mean_size": 6.0, "mean_absolute_difference_in_changes_between_members_as_percent_of_their_mean_size": 3.1}, "RPBE against rev-vdW-DF2": {"on_each_member's_sign": {"agree": 3, "disagree": 0}, "on_each_pair's_order": {"agree": 3, "disagree": 0}, "mean_difference": 0.13, "mean_absolute_difference_as_percent_of_the_mean_size": 33.3, "mean_absolute_difference_in_changes_between_members_as_percent_of_their_mean_size": 26.0}}}, {"quantity": "the barrier, as the rise from the reactants to the highest of them, the top and the products, in eV", "methods_and_checks": ["Plane-wave PAW DFT. rev-vdW-DF2 made the structures and vibrations, from starts that learned potentials proposed, and r²SCAN+rVV10, optB88-vdW and RPBE are single points on those structures. optB88-vdW is close kin to rev-vdW-DF2, so their agreement shows little, and RPBE has no dispersion, so it binds large fragments too weakly. A star marks what is adsorbed. Each fragment is alone in its cell on a clean face, where a film that grows is crowded and rough. Energies are electronic, with no zero-point energy unless they say so. Against 15 barriers of small molecules on Ru, Rh, Ir and NiAl, derived from measurements (three are those of functionals that match molecular beams, one of them RPBE), the mean absolute error was 0.41 eV (46% of the mean size) in rev-vdW-DF2, 0.50 (55%) in r²SCAN+rVV10, 0.35 (39%) in optB88-vdW and 0.16 (18%) in RPBE. On average rev-vdW-DF2 put the 7 from the gas 0.56 eV (77%) too low, the 5 splittings on the surface 0.29 eV (31%) too low and the 3 recombinations 0.28 eV (22%) too high. In rev-vdW-DF2, 29 differences between them of over 0.2 eV (0.87 on average) were 58% off, and 86% had the right sign. So rev-vdW-DF2 missed our pass mark (0.2 eV and 25%, with differences under 50% off and 85% right in sign). RPBE met it. Trends between faces are barely tested. No measured case had a halogen, a precursor or a large ligand, or was on Mo or a silicide."], "members": [{"member": "CsCl-type RuSi(110)", "rev-vdW-DF2": 0.54, "r²SCAN+rVV10": 0.67, "optB88-vdW": 0.45, "RPBE": 0.55}, {"member": "NiSi(010)", "rev-vdW-DF2": 0.99, "r²SCAN+rVV10": 1.01, "optB88-vdW": 0.99, "RPBE": 1.15}, {"member": "ScSi(010)", "rev-vdW-DF2": 1.04, "r²SCAN+rVV10": 1.09, "optB88-vdW": 1.04, "RPBE": 1.46}], "agreement": {"margin": 0.05, "all methods but RPBE": {"on_each_member's_sign": {"agree": 3, "disagree": 0}, "on_each_pair's_order": {"agree": 2, "disagree": 0, "too_close_to_tell": 1}}, "all methods": {"on_each_member's_sign": {"agree": 3, "disagree": 0}, "on_each_pair's_order": {"agree": 2, "disagree": 0, "too_close_to_tell": 1}}, "r²SCAN+rVV10 against rev-vdW-DF2": {"on_each_member's_sign": {"agree": 3, "disagree": 0}, "on_each_pair's_order": {"agree": 2, "disagree": 0, "too_close_to_tell": 1}, "mean_difference": 0.0667, "mean_absolute_difference_as_percent_of_the_mean_size": 7.8, "mean_absolute_difference_in_changes_between_members_as_percent_of_their_mean_size": 22.0}, "optB88-vdW against rev-vdW-DF2": {"on_each_member's_sign": {"agree": 3, "disagree": 0}, "on_each_pair's_order": {"agree": 2, "disagree": 0, "too_close_to_tell": 1}, "mean_difference": -0.03, "mean_absolute_difference_as_percent_of_the_mean_size": 3.5, "mean_absolute_difference_in_changes_between_members_as_percent_of_their_mean_size": 18.0}, "RPBE against rev-vdW-DF2": {"on_each_member's_sign": {"agree": 3, "disagree": 0}, "on_each_pair's_order": {"agree": 2, "disagree": 0, "too_close_to_tell": 1}, "mean_difference": 0.197, "mean_absolute_difference_as_percent_of_the_mean_size": 23.0, "mean_absolute_difference_in_changes_between_members_as_percent_of_their_mean_size": 82.0}}}]}